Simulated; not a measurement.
{"formula": "Hf2Ge", "space_group": "I4/mcm", "property": "surface energy and work function", "of": {"face": "(1 1 0)", "terminations": ["2 Hf, with Hf at 1.45 Å beneath it as cut", "Hf, with 2 Ge at 0.89 Å beneath it as cut"]}, "method": {"name": "r²SCAN on a slab", "program": "dft", "known_error": "In our r²SCAN tests, work functions were 0.2 eV too low on average and up to 0.7 (37 faces of 16 crystals), and five elements' mean surface energies within 21% of measurement; compounds' are untested."}, "notes": ["The surface stress is rough: in our test on one face of a metal, it went from 0.8 to 1.9 N/m with the mesh and the thickness.", "The cut breaks 36.5 Hf–Hf (2.90 to 3.53 Å) and 16.2 Hf–Ge (2.83 Å) bonds per nm², for the two new faces together.", "The slab's two sides differ, so its energy and stress are their means, and any pair of numbers is in the order of the terminations.", "The slab is bare and stoichiometric. A learned potential (PET-OMat) chose its cut and starting positions, from which r²SCAN relaxed it, with its middle held. A reconstruction may have been missed, and no other thickness was tried.", "The values leave out spin–orbit coupling."], "caution": "The crystal's structure or ground state is in some doubt; see the notes after the results.", "values": {"mean_surface_energy_J_per_m2": 2.54, "work_function_eV": [3.44, 3.26], "mean_tensile_surface_stress_averaged_over_directions_N_per_m": 1.2, "outer_atoms_move_out_from_slab_middle_A": [{"Hf": -0.11}, {"Hf": -0.3}]}, "structure": {"cell": {"a": 6.606, "c": 5.278}, "sites": [["Hf", "8h", 0.1552, 0.6552, 0], ["Ge", "4a", 0, 0, 0.25]], "relaxed_in": "r²SCAN", "starting_structure": "a calculated one from the Materials Project", "slab": {"atoms": 18, "thickness_A": 14.0, "surface_cell": {"a": 5.28, "b": 5.37, "gamma": 60.5}}}, "ground_state": {"method": "r²SCAN", "program": "dft", "energy_above_hull_meV_per_atom": 0, "magnetic_order": "none"}, "notes_on_the_results": {"notes": ["The remaining notes are on the crystal's structure and ground state.", "Learned potentials relaxed some other structures of this formula and put them higher, and DFT didn't calculate them, so one may still be lower."]}, "run_times": {"this_property": ["The learned potential PET-OMat, first guess at the structure, which DFT may not use (6 atoms): 9 s on 4 vCPUs (AMD EPYC).", "The learned potential PET-OMat, screening and relaxations of candidate slabs, 4 runs (at most 112 atoms): from 23 s (1 face) to 2.3 min (13 faces) on 16 vCPUs, summing to 4.1 min.", "r²SCAN relaxation in a fixed cell, 3 runs (cell with vacuum): from 2.4 min (24 atoms, 49 k-points, 4 steps) to 7.5 min (30 atoms, 42 k-points, 5 steps) on 16 vCPUs, summing to 14 min.", "r²SCAN single point, 3 runs (cell with vacuum): from 56 s (18 atoms, 121 k-points) to 89 s (30 atoms, 99 k-points) on 16 vCPUs (AMD EPYC), summing to 3.7 min.", "r²SCAN single point, 3 runs (6 atoms): from 48 s (1,694 k-points) to 1.9 min (1,980 k-points) on 4 vCPUs (AMD EPYC), summing to 3.5 min.", "Together these used 6.1 vCPU-hours.", "These runs were for 3 cuts of its faces together."]}}